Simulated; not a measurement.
{"material": "WTeSe on PdS₂", "family": "stacked monolayers of transition-metal dichalcogenides", "design": {"first": "PdS2", "second": "WTeSe"}, "what": "The band offsets of one monolayer on another. The barrier for an electron is the second sheet's conduction edge less the first's, and for a hole the first's valence edge less the second's. Where a sheet's two faces are of different elements, the one named last faces the other sheet. A polar sheet's free structure may be given either way up. No sheet's stability was tested. Structures are Cartesian, in Å.", "method": "Each free sheet is relaxed in r²SCAN+rVV10 within its structure type, after a rough relaxation in PBEsol. Its band edges against the vacuum are HSE06's, with r²SCAN's shift by spin–orbit coupling. A slightly strained common cell, relaxed in r²SCAN+rVV10, adds the dipole that joining makes. It stands for a twisted or incommensurate stack, on which the spacing and binding depend. The sheets' mixing of states and screening of each other are left out, as are excitons, and an alloy is one ordered cell. All is in VASP, without spin polarisation.", "check_against_measurements": {"summary": "Five measured barriers for electrons, all between dichalcogenides of Mo, W or Pt, were missed by 0.07 eV on average, and the difference between two that share a sheet by 0.13 eV, against 0.29 for predicting no change. Three are differences of excitons' energies that neglect their binding, so are probably too small (Baranowski 2017, Catanzaro 2023, Zhao 2024), one is converted from a valence offset (Li 2021, with Goryca 2019's gaps), and the only one from tunnelling spectra was missed by 0.26 eV (Zhang 2025). No polar sheet, no sheet of Zr, Hf or Pd, and no gap or binding energy was checked.", "properties": {"barrier for electrons": {"bar": "missed, with only five measured junctions and four independent changes, where it asks for six of each (their error in a change was 0.13 eV, against 0.29 for predicting none)", "least_change_taken_as_resolved": "0.3 eV"}}, "failed": {"barrier for holes": "an error in a change of 1.12 eV, against a bar of 0.35 and 1.07 for predicting no change, mostly through three doubtful measurements among nine"}}, "caution": "Some of these results are doubtful; see the notes after them.", "first": {"name": "PdS2", "formula": "PdS2", "structure_type": "pentagons, like PdSe₂", "edges_against_the_facing_vacuum_eV": {"r2SCAN": {"valence": -5.717, "conduction": -4.298}, "HSE06": {"valence": -6.219, "conduction": -3.982}, "HSE06_with_spin_orbit_shift": {"valence": -6.212, "conduction": -3.998}}, "edges_in_this_cell's_zone": ["0.41 Å⁻¹ from Γ", "0.81 Å⁻¹ from Γ"], "gap_eV": 2.214, "least_direct_gap_eV": 2.674, "vacuum_rise_from_far_to_facing_side_eV": -0.0, "before_relaxing": {"symbols": ["Pd", "Pd", "S", "S", "S", "S"], "cell": [[5.4168, 0.0, 0.0], [0.0, 5.5388, 0.0], [0.0, 0.0, 15.3176]], "positions": [[0.0, 0.0, 7.6588], [2.7084, 2.7694, 7.6588], [2.112552, -0.636962, 7.0], [-2.112552, 0.636962, 8.3176], [0.595848, 2.132438, 7.0], [-0.595848, -2.132438, 8.3176]]}, "relaxed": {"symbols": ["Pd", "Pd", "S", "S", "S", "S"], "cell": [[5.40475, 0.0, 0.0], [0.0, 5.522563, 0.0], [0.0, 0.0, 15.2937]], "positions": [[0.0, 0.0, 7.64685], [2.702375, 2.761282, 7.64685], [2.150235, 4.914822, 7.0], [3.254515, 0.607741, 8.2937], [0.55214, 2.15354, 7.0], [4.85261, 3.369023, 8.2937]]}}, "second": {"name": "WTeSe", "formula": "WTeSe", "structure_type": "trigonal prisms, like MoS₂", "edges_against_the_facing_vacuum_eV": {"r2SCAN": {"valence": -5.487, "conduction": -4.011}, "HSE06": {"valence": -5.675, "conduction": -3.876}, "HSE06_with_spin_orbit_shift": {"valence": -5.42, "conduction": -3.926}}, "edges_in_this_cell's_zone": ["K", "K"], "gap_eV": 1.493, "least_direct_gap_eV": 1.493, "vacuum_rise_from_far_to_facing_side_eV": 0.772, "before_relaxing": {"symbols": ["Se", "W", "Te"], "cell": [[3.3667, 0.0, 0.0], [-1.68335, 2.915648, 0.0], [0.0, 0.0, 17.626594]], "positions": [[-0.0, 1.943765, 7.0], [0.0, 0.0, 8.681272], [-0.0, 1.943765, 10.626594]]}, "relaxed": {"symbols": ["Se", "W", "Te"], "cell": [[3.420132, 0.0, 0.0], [-1.710066, 2.961921, 0.0], [0.0, 0.0, 17.471381]], "positions": [[-0.0, 1.974614, 7.0], [-0.0, 0.0, 8.614194], [-0.0, 1.974614, 10.471381]]}}, "alignment": "type II, with electrons in PdS₂ and holes in WTeSe, 1.43 eV apart", "barriers_from_first_into_second_eV": {"electron": 0.067, "hole": -0.788}, "stack": {"principal_strains": [[0.0109, -0.0017], [0.0017, -0.0105]], "spacing_A": 3.308, "rigid_binding_meV_per_A2": 16.71, "rise_of_second_sheet_by_the_dipole_eV": -0.004, "before_relaxing": {"symbols": ["Pd", "Pd", "S", "S", "S", "S", "Pd", "Pd", "S", "S", "S", "S", "Pd", "Pd", "S", "S", "S", "S", "Pd", "Pd", "S", "S", "S", "S", "Pd", "Pd", "S", "S", "S", "S", "Se", "W", "Te", "Se", "W", "Te", "Se", "W", "Te", "Se", "W", "Te", "Se", "W", "Te", "Se", "W", "Te", "Se", "W", "Te", "Se", "W", "Te", "Se", "W", "Te", "Se", "W", "Te", "Se", "W", "Te", "Se", "W", "Te", "Se", "W", "Te", "Se", "W", "Te", "Se", "W", "Te"], "cell": [[12.235378, 0.0, 0.0], [0.344224, 12.309226, 0.0], [0.0, 0.0, 22.104081]], "positions": [[9.994836, 7.385535, 7.64685], [6.2898, 6.154612, 7.64685], [5.774809, 3.983107, 7.0], [6.804793, 8.326119, 8.2937], [8.493954, 5.717025, 7.0], [4.085647, 6.5922, 8.2937], [7.410071, 2.461845, 7.64685], [3.705035, 1.230922, 7.64685], [3.534267, 11.368642, 7.0], [4.220028, 3.402429, 8.2937], [5.909189, 0.793335, 7.0], [1.500882, 1.66851, 8.2937], [5.16953, 9.84738, 7.64685], [1.464494, 8.616457, 7.64685], [0.949502, 6.444952, 7.0], [1.979486, 10.787964, 8.2937], [3.668648, 8.178871, 7.0], [11.495718, 9.054045, 8.2937], [2.584765, 4.92369, 7.64685], [11.115107, 3.692767, 7.64685], [10.600115, 1.521262, 7.0], [11.630099, 5.864274, 8.2937], [1.083883, 3.25518, 7.0], [8.910953, 4.130355, 8.2937], [0.0, 0.0, 7.64685], [8.874565, 11.078303, 7.64685], [8.359574, 8.906797, 7.0], [9.045334, 0.940584, 8.2937], [11.078719, 10.640716, 7.0], [6.670412, 11.51589, 8.2937], [10.094134, 9.743842, 11.6327], [9.603886, 11.658611, 13.246894], [10.094134, 9.743842, 15.104081], [12.472365, 7.281997, 11.6327], [11.982116, 9.196765, 13.246894], [12.472365, 7.281997, 15.104081], [6.808419, 8.923227, 11.6327], [6.31817, 10.837996, 13.246894], [6.808419, 8.923227, 15.104081], [9.18665, 6.461382, 11.6327], [8.696401, 8.37615, 13.246894], [9.18665, 6.461382, 15.104081], [11.56488, 3.999537, 11.6327], [11.074632, 5.914305, 13.246894], [11.56488, 3.999537, 15.104081], [3.522703, 8.102612, 11.6327], [3.032455, 10.01738, 13.246894], [3.522703, 8.102612, 15.104081], [5.900934, 5.640767, 11.6327], [5.410685, 7.555535, 13.246894], [5.900934, 5.640767, 15.104081], [8.279165, 3.178922, 11.6327], [7.788916, 5.09369, 13.246894], [8.279165, 3.178922, 15.104081], [10.657395, 0.717077, 11.6327], [10.167147, 2.631845, 13.246894], [10.657395, 0.717077, 15.104081], [2.615218, 4.820152, 11.6327], [2.12497, 6.73492, 13.246894], [2.615218, 4.820152, 15.104081], [4.993449, 2.358307, 11.6327], [4.5032, 4.273075, 13.246894], [4.993449, 2.358307, 15.104081], [7.715904, 12.205687, 11.6327], [6.881431, 1.81123, 13.246894], [7.715904, 12.205687, 15.104081], [1.707733, 1.537692, 11.6327], [1.217485, 3.45246, 13.246894], [1.707733, 1.537692, 15.104081], [4.430188, 11.385072, 11.6327], [3.595716, 0.990615, 13.246894], [4.430188, 11.385072, 15.104081], [1.144472, 10.564457, 11.6327], [0.31, 0.17, 13.246894], [1.144472, 10.564457, 15.104081]]}, "relaxed": {"symbols": ["Pd", "Pd", "S", "S", "S", "S", "Pd", "Pd", "S", "S", "S", "S", "Pd", "Pd", "S", "S", "S", "S", "Pd", "Pd", "S", "S", "S", "S", "Pd", "Pd", "S", "S", "S", "S", "Se", "W", "Te", "Se", "W", "Te", "Se", "W", "Te", "Se", "W", "Te", "Se", "W", "Te", "Se", "W", "Te", "Se", "W", "Te", "Se", "W", "Te", "Se", "W", "Te", "Se", "W", "Te", "Se", "W", "Te", "Se", "W", "Te", "Se", "W", "Te", "Se", "W", "Te", "Se", "W", "Te"], "cell": [[12.235378, 0.0, 0.0], [0.344224, 12.309226, 0.0], [0.0, 0.0, 22.088923]], "positions": [[9.991401, 7.386838, 7.672884], [6.292466, 6.146663, 7.660074], [5.776539, 3.979861, 7.018757], [6.808344, 8.317401, 8.266763], [8.492687, 5.728451, 7.0129], [4.091717, 6.580485, 8.292859], [7.405456, 2.461889, 7.677008], [3.705366, 1.23083, 7.667579], [3.542195, 11.373563, 7.007347], [4.214369, 3.405017, 8.291661], [5.905718, 0.805678, 7.032382], [1.497368, 1.669328, 8.263689], [5.16643, 9.844722, 7.663632], [1.469874, 8.615162, 7.677278], [0.949003, 6.451554, 7.023781], [1.995249, 10.79274, 8.295783], [3.663596, 8.187324, 7.029737], [11.506512, 9.041436, 8.302914], [2.5778, 4.924673, 7.668358], [11.113505, 3.689391, 7.669356], [10.597604, 1.520007, 7.029939], [11.626464, 5.859994, 8.296589], [1.074019, 3.275185, 7.0], [8.911295, 4.132189, 8.292111], [-0.003235, -0.001508, 7.674201], [8.87632, 11.07343, 7.678807], [8.370636, 8.912123, 7.006759], [9.038519, 0.938424, 8.307852], [11.077327, 10.648583, 7.038949], [6.667672, 11.499448, 8.289832], [10.085699, 9.752046, 11.595049], [9.607522, 11.657672, 13.221942], [10.090303, 9.744888, 15.085292], [0.237591, 7.292244, 11.592803], [11.971424, 9.193842, 13.220331], [0.236856, 7.280836, 15.076814], [6.80552, 8.93783, 11.615189], [6.31391, 10.844259, 13.222951], [6.8056, 8.92254, 15.078176], [9.187611, 6.466263, 11.582481], [8.697254, 8.372841, 13.21692], [9.188364, 6.460641, 15.075852], [11.565794, 3.995855, 11.590173], [11.072956, 5.911289, 13.207574], [11.564661, 4.003711, 15.077469], [3.517725, 8.114133, 11.59002], [3.032225, 10.016704, 13.217769], [3.522186, 8.103352, 15.078104], [5.902766, 5.638398, 11.584285], [5.403737, 7.550194, 13.211382], [5.901654, 5.641079, 15.073441], [8.276198, 3.169683, 11.604102], [7.789907, 5.091441, 13.209076], [8.282455, 3.184589, 15.081276], [10.669827, 0.715984, 11.5957], [10.169506, 2.624674, 13.216752], [10.657934, 0.720798, 15.088006], [2.613426, 4.819169, 11.58834], [2.124345, 6.734038, 13.211086], [2.617785, 4.823589, 15.076041], [5.000607, 2.346776, 11.603384], [4.503201, 4.265763, 13.210412], [4.994284, 2.36296, 15.086772], [7.724588, 12.213426, 11.606687], [6.882745, 1.80532, 13.228455], [7.719719, 12.205824, 15.088904], [1.715959, 1.529949, 11.623167], [1.217065, 3.450732, 13.218223], [1.709968, 1.540942, 15.087562], [4.4301, 11.38882, 11.588672], [3.601846, 0.979946, 13.22803], [4.429787, 11.383081, 15.088923], [1.13249, 10.56535, 11.609002], [0.306598, 0.164175, 13.229676], [1.143972, 10.56128, 15.085679]]}}, "notes_on_the_results": {"warnings": ["One barrier is too near zero for this method to settle the type of alignment."]}, "run_times": ["r²SCAN+rVV10 relaxation of a free sheet in VASP, on 6×6 k-points (6 atoms): 737 s on 16 vCPUs (Intel Xeon).", "r²SCAN and HSE06 bands of a free sheet in VASP, on 10×8 k-points (6 atoms): 448 s on 16 vCPUs (Intel Xeon).", "r²SCAN bands of a free sheet with spin–orbit coupling in VASP, on 20×16 k-points (6 atoms): 824 s on 16 vCPUs (Intel Xeon).", "r²SCAN+rVV10 relaxation of a free sheet in VASP, on 9×9 k-points (3 atoms): 325 s on 16 vCPUs (Intel Xeon).", "r²SCAN and HSE06 bands of a free sheet in VASP, on 18×18 k-points (3 atoms): 241 s on 16 vCPUs (Intel Xeon).", "r²SCAN bands of a free sheet with spin–orbit coupling in VASP, on 36×36 k-points (3 atoms): 333 s on 16 vCPUs (AMD EPYC).", "r²SCAN+rVV10 search for the stack's spacing in VASP, on 2×2 k-points (75 atoms): 1,658 s on 60 vCPUs (AMD EPYC).", "r²SCAN+rVV10 relaxation of the stack in VASP, on 2×2 k-points (75 atoms): 1,903 s on 60 vCPUs (AMD EPYC).", "r²SCAN+rVV10 energy and dipole of the stack in VASP, on 2×2 k-points (75 atoms): 787 s on 60 vCPUs (AMD EPYC).", "r²SCAN+rVV10 energy and dipole of the stack's lower sheet in VASP, on 2×2 k-points (30 atoms): 281 s on 60 vCPUs (AMD EPYC).", "r²SCAN+rVV10 energy and dipole of the stack's upper sheet in VASP, on 2×2 k-points (45 atoms): 473 s on 60 vCPUs (AMD EPYC)."]}